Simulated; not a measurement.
{"formula": "C32H24N2O8Rh2", "space_group": "C2/m", "property": "surface energy and band edges", "of": {"face": "(1 1 0)", "terminations": ["H, with H (out of CH) at 0.69 Å, CN (out of CNH) at 1.03 Å, CH at 1.76 Å, CH2 (out of C2H2) at 2.10 Å, C2H (out of C2H2) at 2.32 Å, C at 2.54 Å, H at 3.09 Å, CNH at 3.39 Å, C (out of CH) at 3.75 Å and 2 C at 3.93 Å beneath it as cut", "H (out of CH), with CH at 1.07 Å, H (out of C2H2) at 1.40 Å, C (out of C2H2) at 1.67 Å, C at 1.85 Å, H at 2.40 Å, H (out of CNH) at 2.73 Å, C (out of CH) at 3.06 Å, 2 C at 3.24 Å, CO at 3.44 Å, H at 3.53 Å and C at 3.84 Å beneath it as cut"]}, "method": {"name": "r²SCAN+rVV10 on a slab", "program": "dft"}, "notes": ["The cut isn't flat, but goes round some atoms.", "The cut breaks 1.0 N–Rh (2.17 Å) bonds per nm², for the two new faces together.", "The slab's two sides differ, so its energy and stress are their means, and any pair of numbers is in the order of the terminations.", "The slab is bare and stoichiometric. A learned potential (PET-OMat) chose its cut and starting positions, from which r²SCAN+rVV10 relaxed it, with its middle held.", "The remaining notes are on the crystal's structure and ground state.", "In our tests on compounds of Rh, Ir, Pd, Pt or Au with oxygen or a halogen, the gap in r²SCAN+rVV10 was typically 30 to 50% narrower than HSE06's, which may itself be too wide."], "caution": "Some of these results are doubtful; see the notes after them.", "structure": {"cell": {"a": 16.871, "b": 9.508, "c": 11.968, "beta": 125.39}, "sites": [["N", "4g", 0, 0.1456, 0], ["H", "4i", 0.0581, 0, 0.2996], ["H", "4i", 0.3211, 0, 0.2232], ["H", "8j", 0.0321, 0.2257, 0.7679], ["H", "8j", 0.1197, 0.275, 0.4251], ["H", "8j", 0.1488, 0.133, 0.1434], ["H", "8j", 0.1607, 0.2741, 0.6597], ["H", "8j", 0.2104, 0.2248, 0.8835], ["Rh", "4g", 0, 0.374, 0], ["C", "4i", 0.0203, 0, 0.754], ["C", "4i", 0.2207, 0, 0.8867], ["C", "4i", 0.3254, 0, 0.9423], ["C", "4i", 0.3378, 0, 0.3256], ["C", "4i", 0.3849, 0, 0.5905], ["C", "4i", 0.4194, 0, 0.7362], ["C", "8j", 0.0825, 0.0727, 0.0795], ["C", "8j", 0.0705, 0.127, 0.7898], ["C", "8j", 0.1286, 0.373, 0.4771], ["C", "8j", 0.1518, 0.3732, 0.6089], ["C", "8j", 0.1704, 0.1269, 0.8561], ["O", "8j", 0.0654, 0.3813, 0.2059], ["O", "8j", 0.134, 0.3811, 0.0379]], "relaxed_in": "r²SCAN+rVV10", "starting_structure": "a measured one from the Crystallography Open Database", "slab": {"atoms": 204, "thickness_A": 23.5, "surface_cell": {"a": 9.68, "b": 10.96, "gamma": 109.4}}}, "values": {"mean_surface_energy_J_per_m2": null, "ionisation_energy_eV": null, "electron_affinity_eV": null}, "ground_state": {"method": "r²SCAN+rVV10", "program": "dft", "energy_above_hull_meV_per_atom": 210, "magnetic_order": "none"}, "notes_on_the_results": {"notes": ["More than 3.5 Å below the face, neighbouring atoms move 0.6 Å against each other as the slab relaxes, so it may no longer be a piece of this crystal. So its figures are unreliable, and none is given as a value.", "The remaining notes are on the crystal's structure and ground state.", "Its volume ends 6% smaller than in the measured structure from which it began. The calculation leaves out thermal and zero-point expansion."], "on_the_method": {"known_error": "None applies, since it gives no value."}}, "run_times": {"this_property": ["The learned potential PET-OMat, first guess at the structure, which DFT may not use (68 atoms): 22 s on 4 vCPUs (AMD EPYC).", "The learned potential PET-OMat, screening and relaxations of candidate slabs, 6 runs: from 8 s (at most 128 atoms) to 17 min (at most 200 atoms, 6 faces) on 16 vCPUs (AMD EPYC), summing to 31 min.", "r²SCAN+rVV10 relaxation in a fixed cell, 5 runs (4 k-points, cell with vacuum): from 50 s (136 atoms, 7 steps) to 6.0 min (204 atoms, 9 steps) on 16 vCPUs (Intel Xeon), summing to 16 min.", "r²SCAN+rVV10 single point, 11 runs: from 10 s (68 atoms, 24 k-points) to 66 s (204 atoms, 6 k-points, cell with vacuum) on 16 vCPUs, summing to 6.1 min.", "r²SCAN+rVV10 single point with band energies, 3 runs: from 10 s (68 atoms, 16 k-points, bands at 1 k-point) to 5.4 min (204 atoms, 6 k-points, bands at 14 k-points, cell with vacuum) on 16 vCPUs, summing to 7.3 min.", "HSE06 single point with band energies (68 atoms, 16 k-points, bands at 3 k-points): 90 s on 32 vCPUs (Intel Xeon).", "HSE06 single point (136 atoms, 4 k-points, cell with vacuum): 1.8 min on 16 vCPUs (AMD EPYC).", "Together these used 17 vCPU-hours.", "These runs were for 3 cuts of its faces together."]}}